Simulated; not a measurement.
{"formula": "CaPtGe3", "space_group": "I4mm", "property": "relaxed structure and formation energy", "method": {"name": "r²SCAN", "program": "dft", "known_error": "On alloys and other crystals with few anions or none in our tests, it missed measured formation enthalpies by 0.05 eV per atom and volumes by 1.5% on average. Its competing phases and elements may have used any of our builds. Put on one zero, their energies agreed within 0.13 meV per atom in nine of ten, but about one magnetic run in fifty ended in another state."}, "notes": ["A learned potential took the relaxation's first steps, and DFT finished it. No distortion of lower symmetry was looked for, except any that an order of spins or orbitals brings, so the crystal may be unstable against one.", "The values with spin–orbit coupling rest on a further run, with no atom moved. All the others leave it out.", "The hull is built from a list of measured and predicted phases of these elements, in the same method. Most of those were relaxed by a learned potential and then loosely by DFT, which in a few left the potential's cell as it was.", "In our tests the cohesive energies of 22 transition metals missed by 0.4 eV per atom on average, and a compound carries its elements' errors in proportion.", "The states at the Fermi level are averaged over about 0.1 eV.", "A label such as Ge1 counts that element's sites, in the structure's order.", "The formation energy is relative to fcc Ca, fcc Pt and diamond Ge.", "Our list of phases has no other structure of this formula, so none was compared."], "structure": {"cell": {"a": 4.43, "c": 10.09}, "sites": [["Ca", "2a", 0, 0, 0], ["Pt", "2a", 0, 0, 0.3549], ["Ge", "2a", 0, 0, 0.5952], ["Ge", "4b", 0, 0.5, 0.2419]], "relaxed_in": "r²SCAN", "before_relaxation": {"source": "a calculated one from the Alexandria database", "space_group": "I4mm", "cell": {"a": 4.448, "c": 10.303}, "sites": [["Ca", "2a", 0, 0, 0], ["Pt", "2a", 0, 0, 0.3587], ["Ge", "2a", 0, 0, 0.5954], ["Ge", "4b", 0, 0.5, 0.2447]]}}, "values": {"formation_energy_eV_per_atom": -0.592, "energy_above_hull_meV_per_atom": 38, "cohesive_energy_eV_per_atom": 4.47, "band_gap_eV": 0.0, "states_at_fermi_level_per_eV_per_atom": 0.28, "unenhanced_sommerfeld_coefficient_mJ_per_K2_per_mol_of_atoms": 0.67, "density_g_per_cm3": 7.6, "volume_Å3_per_atom": 19.8, "magnetic_order": "none", "formation_energy_with_spin_orbit_eV_per_atom": -0.586, "band_gap_with_spin_orbit_eV": 0.0, "states_at_fermi_level_with_spin_orbit_per_eV_per_atom": 0.27, "dimensions_of_bonding": 3, "is_polar": true, "nearest_neighbours_Å": {"Pt–Ge": 2.43, "Ca–Ge": 3.28}, "neighbours": {"Ca": "12 Ge (4 at 3.28, 4 at 3.30 and 4 at 3.42 Å) and 4 Pt at 3.46 Å [1 more Ge at 4.08 Å]", "Pt": "5 Ge (1 at 2.43 and 4 at 2.49 Å) and 4 Ca at 3.46 Å", "Ge1": "1 Pt at 2.43 Å, 4 Ge at 2.66 Å and 4 Ca at 3.28 Å", "Ge2": "2 Pt at 2.49 Å, 2 Ge at 2.66 Å and 4 Ca (2 at 3.30 and 2 at 3.42 Å) [4 more Ge at 3.13 Å]"}, "lowest_mixture_of_other_formulas": [{"formula": "CaPtGe2", "space_group": "Immm", "share_of_atoms": 0.8, "formation_energy_eV_per_atom": -0.787, "structure_is_from": "the Materials Project"}, {"formula": "Ge", "share_of_atoms": 0.2}], "energy_above_that_mixture_meV_per_atom": 38}, "notes_on_the_results": {"notes": ["The relaxed crystal is itself among the listed phases, one built by analogy with a form of SrPtGe₃.", "No moments survive from a start with parallel spins."]}, "run_times": {"relaxation_and_ground_state": ["The learned potential PET-MAD, first guess at the structure, which DFT may not use (5 atoms): 8 s on 4 vCPUs (AMD EPYC).", "r²SCAN single point, 4 runs (5 atoms): from 8 s (400 k-points, light settings) to 14 s (400 k-points, spin-polarised, light settings) on 4 vCPUs (AMD EPYC), summing to 44 s.", "r²SCAN relaxation (5 atoms, 400 k-points, 5 steps): 16 s on 4 vCPUs (AMD EPYC).", "r²SCAN single point with band energies (5 atoms, 512 k-points, bands at 199 k-points): 23 s on 4 vCPUs (AMD EPYC).", "r²SCAN single point with density of states (5 atoms, 243 k-points, 1,944-point k-mesh for the density of states): 16 s on 4 vCPUs (AMD EPYC).", "r²SCAN+SOC single point with density of states (5 atoms, 243 k-points, 1,944-point k-mesh for the density of states): 15 s on 16 vCPUs (AMD EPYC).", "Together these used 11 vCPU-minutes."]}}